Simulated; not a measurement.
{"material": "amorphous Zr₀.₆Al₀.₄O₁.₈ on GaN", "family": "amorphous insulators on GaN and silicon carbide", "design": {"channel": "GaN", "host": "Zr", "guest": "Al", "share": 0.4, "nitrogen": 0}, "what": "one periodic stack of amorphous Zr₀.₆Al₀.₄O₁.₈ and GaN(0001), with two interfaces", "formula": "Al16Ga120Zr24H18N120O81", "method": "Quenched from the melt with the learned potential PET-MAD, and partly relaxed in r²SCAN with the channel's inner planes held. The barriers use this stack's line-up, HSE06 edges for the channel, and dielectric-dependent PBE0 edges for the vibrating glass. The channel is two mirrored halves, whose backs are capped with hydrogen and face each other across a gap.", "check_against_measurements": {"summary": "Barriers for holes were compared with 18 photoemission values from three groups, mostly of simple oxides on GaN. A change of insulator within one group's values was 0.63 eV off, against 1.03 eV for predicting no change, but among the metal oxides alone it was hardly better than predicting no change. Barriers for electrons failed the same check (1.6 eV off, no better than no change), and oxynitrides, the interface's own dipole and the other properties are unchecked.", "properties": {"barrier for holes": {"bar": "missed, with an error in a change of 0.63 eV, where 0.5 was allowed and predicting no change gives 1.03", "least_change_taken_as_resolved": "0.65 eV"}}, "failed": {"barrier for electrons": "an error in a change of 1.63 eV, against a bar of 0.50 and 1.60 for predicting no change"}}, "known_limit": "Against 12 measured cases on GaN and SiC, ten of this method's conduction edges were within about 0.8 eV, as often high as low. MgO's was about 3 eV too low, and that of an oxide of Al and Ti 1.5 eV too high. So a change in the barrier for electrons between insulators was no better than predicting none.", "caveats": ["By our own rule, a cell is partly crystallised if its cations' strongest Bragg peak is over half a perfect crystal's. Glassy ones have 0.15 to 0.4 of it, and some lie between.", "The hybrid's gaps of these glasses can miss those of real films by about 2 eV either way. Silica's is 9.9 eV against a measured 8.9 (Afanas'ev and Stesmans, 2000), and MgO's barriers on GaN are 2.3 eV for holes and 0.1 for electrons, against a measured 1.2 and 2.8 (Supardan and colleagues, 2019)."], "against_photoemission": "This very pair wasn't compared. In the check's ZrO₂ on GaN, the insulator's conduction edge over the channel's valence edge is 0.32 eV below one group's measured value, and the barrier for holes is 0.75 eV above one group's measured value. This design may miss by another amount.", "quench_ps": 13.8, "partly_crystallised": false, "strongest_bragg_peak_of_the_cations": 0.267, "barriers_ev": {"electrons": 1.515, "holes": 1.413}, "r2scan_gap_at_one_k_point_ev": 2.36, "largest_force_left_ev_angstrom": 0.075, "structure_from_learned_potential": {"lattice_angstrom": [[9.567, 5.524, 0.0], [-9.567, 5.524, 0.0], [0.0, 0.0, 45.061]], "sites_fractional": [["Ga", 0.0001, 0.5015, 0.623], ["Ga", 0.1655, 0.8309, 0.6234], ["Ga", 0.9978, 0.007, 0.6238], ["Ga", 0.1641, 0.3361, 0.62], ["Ga", 0.334, 0.6654, 0.6231], ["Ga", 0.3348, 0.1648, 0.6226], ["Ga", 0.496, 0.4986, 0.6255], ["Ga", 0.665, 0.8372, 0.6207], ["Ga", 0.4986, 0.997, 0.6199], ["Ga", 0.6768, 0.3333, 0.6255], ["Ga", 0.8248, 0.6661, 0.6271], ["Ga", 0.8262, 0.1761, 0.6201], ["N", 0.1684, 0.6665, 0.6087], ["N", 0.3291, 0.9964, 0.6077], ["N", 0.167, 0.1672, 0.609], ["N", 0.3353, 0.5008, 0.6084], ["N", 0.4963, 0.8291, 0.6071], ["N", 0.5027, 0.335, 0.6107], ["N", 0.6627, 0.6656, 0.6099], ["N", 0.8325, 0.0073, 0.6084], ["N", 0.6548, 0.163, 0.6054], ["N", 0.8357, 0.5079, 0.6094], ["N", 0.9949, 0.8339, 0.6121], ["N", 0.9994, 0.3371, 0.6067], ["Ga", 0.167, 0.6664, 0.5654], ["Ga", 0.3328, 0.9996, 0.5649], ["Ga", 0.167, 0.1663, 0.5652], ["Ga", 0.3349, 0.5009, 0.5651], ["Ga", 0.4991, 0.8325, 0.5644], ["Ga", 0.5012, 0.3339, 0.5666], ["Ga", 0.6662, 0.6653, 0.5659], ["Ga", 0.8336, 0.0015, 0.5649], ["Ga", 0.6649, 0.1669, 0.5637], ["Ga", 0.8334, 0.5011, 0.5661], ["Ga", 0.9987, 0.8325, 0.5665], ["Ga", 0.9999, 0.3344, 0.5642], ["N", 0.0, 0.5, 0.5508], ["N", 0.1667, 0.8333, 0.5508], ["N", 0.0, 0.0, 0.5508], ["N", 0.1667, 0.3333, 0.5508], ["N", 0.3333, 0.6667, 0.5508], ["N", 0.3333, 0.1667, 0.5508], ["N", 0.5, 0.5, 0.5508], ["N", 0.6667, 0.8333, 0.5508], ["N", 0.5, 0.0, 0.5508], ["N", 0.6667, 0.3333, 0.5508], ["N", 0.8333, 0.6667, 0.5508], ["N", 0.8333, 0.1667, 0.5508], ["Ga", 0.0, 0.5, 0.5074], ["Ga", 0.1667, 0.8333, 0.5074], ["Ga", 0.0, 0.0, 0.5074], ["Ga", 0.1667, 0.3333, 0.5074], ["Ga", 0.3333, 0.6667, 0.5074], ["Ga", 0.3333, 0.1667, 0.5074], ["Ga", 0.5, 0.5, 0.5074], ["Ga", 0.6667, 0.8333, 0.5074], ["Ga", 0.5, 0.0, 0.5074], ["Ga", 0.6667, 0.3333, 0.5074], ["Ga", 0.8333, 0.6667, 0.5074], ["Ga", 0.8333, 0.1667, 0.5074], ["N", 0.1667, 0.6667, 0.4932], ["N", 0.3333, 1.0, 0.4932], ["N", 0.1667, 0.1667, 0.4932], ["N", 0.3333, 0.5, 0.4932], ["N", 0.5, 0.8333, 0.4932], ["N", 0.5, 0.3333, 0.4932], ["N", 0.6667, 0.6667, 0.4932], ["N", 0.8333, 1.0, 0.4932], ["N", 0.6667, 0.1667, 0.4932], ["N", 0.8333, 0.5, 0.4932], ["N", 0.0, 0.8333, 0.4932], ["N", 1.0, 0.3333, 0.4932], ["Ga", 0.1667, 0.6667, 0.4497], ["Ga", 0.3333, 1.0, 0.4497], ["Ga", 0.1667, 0.1667, 0.4497], ["Ga", 0.3333, 0.5, 0.4497], ["Ga", 0.5, 0.8333, 0.4497], ["Ga", 0.5, 0.3333, 0.4497], ["Ga", 0.6667, 0.6667, 0.4497], ["Ga", 0.8333, 1.0, 0.4497], ["Ga", 0.6667, 0.1667, 0.4497], ["Ga", 0.8333, 0.5, 0.4497], ["Ga", 0.0, 0.8333, 0.4497], ["Ga", 1.0, 0.3333, 0.4497], ["N", 0.0, 0.5, 0.4355], ["N", 0.1667, 0.8333, 0.4355], ["N", 0.0, 0.0, 0.4355], ["N", 0.1667, 0.3333, 0.4355], ["N", 0.3333, 0.6667, 0.4355], ["N", 0.3333, 0.1667, 0.4355], ["N", 0.5, 0.5, 0.4355], ["N", 0.6667, 0.8333, 0.4355], ["N", 0.5, 0.0, 0.4355], ["N", 0.6667, 0.3333, 0.4355], ["N", 0.8333, 0.6667, 0.4355], ["N", 0.8333, 0.1667, 0.4355], ["Ga", 0.0, 0.5, 0.3921], ["Ga", 0.1667, 0.8333, 0.3921], ["Ga", 0.0, 0.0, 0.3921], ["Ga", 0.1667, 0.3333, 0.3921], ["Ga", 0.3333, 0.6667, 0.3921], ["Ga", 0.3333, 0.1667, 0.3921], ["Ga", 0.5, 0.5, 0.3921], ["Ga", 0.6667, 0.8333, 0.3921], ["Ga", 0.5, 0.0, 0.3921], ["Ga", 0.6667, 0.3333, 0.3921], ["Ga", 0.8333, 0.6667, 0.3921], ["Ga", 0.8333, 0.1667, 0.3921], ["N", 0.1667, 0.6667, 0.3779], ["N", 0.3333, 1.0, 0.3779], ["N", 0.1667, 0.1667, 0.3779], ["N", 0.3333, 0.5, 0.3779], ["N", 0.5, 0.8333, 0.3779], ["N", 0.5, 0.3333, 0.3779], ["N", 0.6667, 0.6667, 0.3779], ["N", 0.8333, 1.0, 0.3779], ["N", 0.6667, 0.1667, 0.3779], ["N", 0.8333, 0.5, 0.3779], ["N", 0.0, 0.8333, 0.3779], ["N", 1.0, 0.3333, 0.3779], ["H", 0.3333, 1.0, 0.3553], ["H", 0.1667, 0.1667, 0.3553], ["H", 0.3333, 0.5, 0.3553], ["H", 0.5, 0.8333, 0.3553], ["H", 0.6667, 0.6667, 0.3553], ["H", 0.6667, 0.1667, 0.3553], ["H", 0.8333, 0.5, 0.3553], ["H", 0.0, 0.8333, 0.3553], ["H", 1.0, 0.3333, 0.3553], ["Ga", 0.0023, 0.5037, 0.9991], ["Ga", 0.162, 0.8323, 0.9997], ["Ga", 0.9961, 0.9963, 0.9997], ["Ga", 0.165, 0.3284, 0.0012], ["Ga", 0.3284, 0.663, 0.0011], ["Ga", 0.3319, 0.1624, 0.0001], ["Ga", 0.4972, 0.4954, 0.0012], ["Ga", 0.664, 0.8293, 0.0003], ["Ga", 0.4998, 0.9961, 0.0008], ["Ga", 0.6646, 0.3306, 0.0004], ["Ga", 0.8323, 0.6677, 0.9993], ["Ga", 0.8325, 0.1685, 0.0003], ["N", 0.1648, 0.6673, 0.0145], ["N", 0.3325, 0.9964, 0.0138], ["N", 0.1651, 0.1611, 0.0146], ["N", 0.331, 0.4974, 0.0144], ["N", 0.4977, 0.829, 0.0145], ["N", 0.4983, 0.3296, 0.0147], ["N", 0.6646, 0.6638, 0.0144], ["N", 0.8281, 0.9985, 0.0139], ["N", 0.6647, 0.1638, 0.0147], ["N", 0.8328, 0.5001, 0.0131], ["N", 0.9952, 0.8318, 0.0149], ["N", 0.0008, 0.336, 0.0142], ["Ga", 0.1661, 0.6668, 0.0576], ["Ga", 0.3331, 0.9994, 0.0573], ["Ga", 0.1665, 0.1655, 0.0576], ["Ga", 0.3331, 0.4998, 0.0578], ["Ga", 0.5001, 0.8329, 0.0577], ["Ga", 0.4999, 0.3326, 0.0578], ["Ga", 0.667, 0.6666, 0.0576], ["Ga", 0.8328, 0.9998, 0.0573], ["Ga", 0.6666, 0.1662, 0.0578], ["Ga", 0.8337, 0.5005, 0.057], ["Ga", 0.9992, 0.8332, 0.0576], ["Ga", 0.0002, 0.3342, 0.0575], ["N", 0.0, 0.5, 0.0718], ["N", 0.1667, 0.8333, 0.0718], ["N", 0.0, 0.0, 0.0718], ["N", 0.1667, 0.3333, 0.0718], ["N", 0.3333, 0.6667, 0.0718], ["N", 0.3333, 0.1667, 0.0718], ["N", 0.5, 0.5, 0.0718], ["N", 0.6667, 0.8333, 0.0718], ["N", 0.5, 0.0, 0.0718], ["N", 0.6667, 0.3333, 0.0718], ["N", 0.8333, 0.6667, 0.0718], ["N", 0.8333, 0.1667, 0.0718], ["Ga", 0.0, 0.5, 0.1153], ["Ga", 0.1667, 0.8333, 0.1153], ["Ga", 0.0, 0.0, 0.1153], ["Ga", 0.1667, 0.3333, 0.1153], ["Ga", 0.3333, 0.6667, 0.1153], ["Ga", 0.3333, 0.1667, 0.1153], ["Ga", 0.5, 0.5, 0.1153], ["Ga", 0.6667, 0.8333, 0.1153], ["Ga", 0.5, 0.0, 0.1153], ["Ga", 0.6667, 0.3333, 0.1153], ["Ga", 0.8333, 0.6667, 0.1153], ["Ga", 0.8333, 0.1667, 0.1153], ["N", 0.1667, 0.6667, 0.1295], ["N", 0.3333, 1.0, 0.1295], ["N", 0.1667, 0.1667, 0.1295], ["N", 0.3333, 0.5, 0.1295], ["N", 0.5, 0.8333, 0.1295], ["N", 0.5, 0.3333, 0.1295], ["N", 0.6667, 0.6667, 0.1295], ["N", 0.8333, 1.0, 0.1295], ["N", 0.6667, 0.1667, 0.1295], ["N", 0.8333, 0.5, 0.1295], ["N", 0.0, 0.8333, 0.1295], ["N", 1.0, 0.3333, 0.1295], ["Ga", 0.1667, 0.6667, 0.1729], ["Ga", 0.3333, 1.0, 0.1729], ["Ga", 0.1667, 0.1667, 0.1729], ["Ga", 0.3333, 0.5, 0.1729], ["Ga", 0.5, 0.8333, 0.1729], ["Ga", 0.5, 0.3333, 0.1729], ["Ga", 0.6667, 0.6667, 0.1729], ["Ga", 0.8333, 1.0, 0.1729], ["Ga", 0.6667, 0.1667, 0.1729], ["Ga", 0.8333, 0.5, 0.1729], ["Ga", 0.0, 0.8333, 0.1729], ["Ga", 1.0, 0.3333, 0.1729], ["N", 0.0, 0.5, 0.1871], ["N", 0.1667, 0.8333, 0.1871], ["N", 0.0, 0.0, 0.1871], ["N", 0.1667, 0.3333, 0.1871], ["N", 0.3333, 0.6667, 0.1871], ["N", 0.3333, 0.1667, 0.1871], ["N", 0.5, 0.5, 0.1871], ["N", 0.6667, 0.8333, 0.1871], ["N", 0.5, 0.0, 0.1871], ["N", 0.6667, 0.3333, 0.1871], ["N", 0.8333, 0.6667, 0.1871], ["N", 0.8333, 0.1667, 0.1871], ["Ga", 0.0, 0.5, 0.2305], ["Ga", 0.1667, 0.8333, 0.2305], ["Ga", 0.0, 0.0, 0.2305], ["Ga", 0.1667, 0.3333, 0.2305], ["Ga", 0.3333, 0.6667, 0.2305], ["Ga", 0.3333, 0.1667, 0.2305], ["Ga", 0.5, 0.5, 0.2305], ["Ga", 0.6667, 0.8333, 0.2305], ["Ga", 0.5, 0.0, 0.2305], ["Ga", 0.6667, 0.3333, 0.2305], ["Ga", 0.8333, 0.6667, 0.2305], ["Ga", 0.8333, 0.1667, 0.2305], ["N", 0.1667, 0.6667, 0.2448], ["N", 0.3333, 1.0, 0.2448], ["N", 0.1667, 0.1667, 0.2448], ["N", 0.3333, 0.5, 0.2448], ["N", 0.5, 0.8333, 0.2448], ["N", 0.5, 0.3333, 0.2448], ["N", 0.6667, 0.6667, 0.2448], ["N", 0.8333, 1.0, 0.2448], ["N", 0.6667, 0.1667, 0.2448], ["N", 0.8333, 0.5, 0.2448], ["N", 0.0, 0.8333, 0.2448], ["N", 1.0, 0.3333, 0.2448], ["H", 0.3333, 1.0, 0.2674], ["H", 0.1667, 0.1667, 0.2674], ["H", 0.3333, 0.5, 0.2674], ["H", 0.5, 0.8333, 0.2674], ["H", 0.6667, 0.6667, 0.2674], ["H", 0.6667, 0.1667, 0.2674], ["H", 0.8333, 0.5, 0.2674], ["H", 0.0, 0.8333, 0.2674], ["H", 1.0, 0.3333, 0.2674], ["Al", 0.0071, 0.0012, 0.7459], ["Zr", 0.6772, 0.651, 0.8126], ["O", 0.5727, 0.6608, 0.7721], ["O", 0.1878, 0.0746, 0.7452], ["O", 0.3708, 0.8407, 0.7054], ["O", 0.3556, 0.172, 0.9589], ["O", 0.672, 0.3067, 0.9601], ["O", 0.0582, 0.6251, 0.7756], ["O", 0.1721, 0.3088, 0.9608], ["O", 0.9774, 0.0392, 0.7823], ["O", 0.4614, 0.7772, 0.9071], ["Zr", 0.3357, 0.3225, 0.9329], ["O", 0.2699, 0.5217, 0.7841], ["Zr", 0.733, 0.1546, 0.8674], ["O", 0.6601, 0.8577, 0.6612], ["O", 0.5054, 0.4917, 0.9601], ["Zr", 0.4614, 0.6095, 0.8822], ["O", 0.7983, 0.2711, 0.6508], ["O", 0.4767, 0.498, 0.6691], ["O", 0.6241, 0.7884, 0.9586], ["O", 0.827, 0.5157, 0.9095], ["O", 0.8133, 0.6768, 0.9578], ["Al", 0.3404, 0.3338, 0.8351], ["O", 0.6231, 0.8311, 0.7134], ["O", 0.5558, 0.9612, 0.8581], ["Zr", 0.0581, 0.7699, 0.8122], ["O", 0.6856, 0.1961, 0.909], ["Al", 0.071, 0.072, 0.8177], ["Zr", 0.6111, 0.3169, 0.7463], ["O", 0.1244, 0.8323, 0.9608], ["Zr", 0.3055, 0.9344, 0.7476], ["Zr", 0.1739, 0.6667, 0.6947], ["Zr", 0.6511, 0.4506, 0.8819], ["O", 0.9757, 0.2735, 0.7545], ["O", 0.2326, 0.2749, 0.7007], ["Zr", 0.8293, 0.4067, 0.8224], ["O", 0.4099, 0.3643, 0.7572], ["O", 0.159, 0.7126, 0.9085], ["Al", 0.3128, 0.1932, 0.7702], ["Zr", 0.8421, 0.3624, 0.9334], ["O", 0.4978, 0.9758, 0.661], ["O", 0.8601, 0.2051, 0.9598], ["O", 0.6702, 0.9048, 0.8021], ["O", 0.2185, 0.3918, 0.8428], ["O", 0.0113, 0.5252, 0.9571], ["O", 0.7546, 0.5237, 0.72], ["Al", 0.6484, 0.6463, 0.9446], ["O", 0.9291, 0.3292, 0.8592], ["O", 0.3545, 0.7476, 0.8283], ["O", 0.3366, 0.1289, 0.6626], ["O", 0.385, 0.9958, 0.9028], ["Zr", 0.589, 0.8512, 0.7589], ["O", 0.1988, 0.8726, 0.8529], ["Al", 0.8479, 0.1728, 0.7274], ["O", 0.9761, 0.0308, 0.6648], ["Zr", 0.8678, 0.152, 0.7932], ["Zr", 0.1838, 0.5456, 0.828], ["O", 0.2358, 0.5289, 0.7156], ["O", 0.0192, 0.5408, 0.6641], ["O", 0.9567, 0.1308, 0.8319], ["Zr", 0.9269, 0.657, 0.7453], ["O", 0.7806, 0.687, 0.67], ["O", 0.1676, 0.1317, 0.856], ["O", 0.8745, 0.1055, 0.8936], ["Zr", 0.9866, 0.1549, 0.9354], ["O", 0.5076, 0.9784, 0.9591], ["O", 0.1987, 0.8306, 0.6639], ["O", 0.0251, 0.5909, 0.8346], ["O", 0.4789, 0.4692, 0.8116], ["O", 0.584, 0.7168, 0.8447], ["O", 0.6814, 0.3121, 0.8584], ["O", 0.6947, 0.4154, 0.6636], ["O", 0.9708, 0.0055, 0.96], ["O", 0.4541, 0.4247, 0.8667], ["O", 0.901, 0.8265, 0.7306], ["O", 0.9932, 0.5203, 0.7223], ["Al", 0.504, 0.8313, 0.6818], ["O", 0.1249, 0.7815, 0.7257], ["Al", 0.1042, 0.9529, 0.8665], ["O", 0.0278, 0.369, 0.9146], ["O", 0.8675, 0.7045, 0.7881], ["Al", 0.4165, 0.499, 0.7774], ["Al", 0.3006, 0.4621, 0.6847], ["O", 0.3272, 0.6778, 0.9599], ["Zr", 0.497, 0.1376, 0.9319], ["O", 0.937, 0.0647, 0.7176], ["Al", 0.4874, 0.8175, 0.945], ["Zr", 0.1914, 0.561, 0.9239], ["Zr", 0.0525, 0.2436, 0.8702], ["Al", 0.3538, 0.9773, 0.6783], ["O", 0.6286, 0.6209, 0.9056], ["O", 0.4992, 0.3072, 0.9116], ["O", 0.1944, 0.9071, 0.7859], ["Zr", 0.331, 0.8322, 0.8759], ["O", 0.3524, 0.6603, 0.6658], ["O", 0.7392, 0.0542, 0.7551], ["O", 0.9347, 0.2605, 0.6946], ["O", 0.9958, 0.8971, 0.833], ["O", 0.729, 0.2515, 0.7238], ["O", 0.9981, 0.3857, 0.8021], ["Zr", 0.8096, 0.8656, 0.6911], ["Al", 0.0541, 0.1998, 0.6859], ["Zr", 0.0995, 0.4788, 0.7571], ["O", 0.7429, 0.4118, 0.7812], ["O", 0.5157, 0.3434, 0.7082], ["Zr", 0.9996, 0.7354, 0.9284], ["O", 0.156, 0.3548, 0.6601], ["O", 0.2595, 0.6045, 0.8744], ["Zr", 0.844, 0.3865, 0.6877], ["O", 0.7401, 0.188, 0.8187], ["O", 0.4477, 0.148, 0.7662], ["O", 0.1582, 0.2148, 0.908], ["O", 0.335, 0.4943, 0.9164], ["O", 0.4191, 0.8538, 0.7645], ["Al", 0.542, 0.8445, 0.8299], ["O", 0.0203, 0.8746, 0.8995], ["Al", 0.3481, 0.2087, 0.6984], ["O", 0.7427, 0.5554, 0.8406], ["O", 0.2507, 0.2037, 0.8056], ["O", 0.3689, 0.0672, 0.7116], ["Al", 0.633, 0.499, 0.6871]]}, "structure_after_r2scan": {"lattice_angstrom": [[9.567, 5.524, 0.0], [-9.567, 5.524, 0.0], [0.0, 0.0, 45.061]], "sites_fractional": [["Ga", 0.003, 0.5034, 0.6228], ["Ga", 0.1685, 0.8329, 0.6234], ["Ga", 0.0003, 0.0086, 0.6234], ["Ga", 0.1667, 0.3377, 0.6199], ["Ga", 0.3367, 0.6672, 0.623], ["Ga", 0.3373, 0.1662, 0.6227], ["Ga", 0.4985, 0.5002, 0.6252], ["Ga", 0.6675, 0.8383, 0.6206], ["Ga", 0.5017, 0.9991, 0.6198], ["Ga", 0.6792, 0.3352, 0.6254], ["Ga", 0.8273, 0.6675, 0.6269], ["Ga", 0.8287, 0.1774, 0.6202], ["N", 0.1712, 0.6686, 0.6086], ["N", 0.3319, 0.9983, 0.6078], ["N", 0.1698, 0.1689, 0.609], ["N", 0.3376, 0.5026, 0.6083], ["N", 0.4988, 0.8309, 0.6071], ["N", 0.5047, 0.3365, 0.6106], ["N", 0.6651, 0.6669, 0.6097], ["N", 0.8347, 0.0088, 0.6083], ["N", 0.6578, 0.1654, 0.6054], ["N", 0.8383, 0.5091, 0.6094], ["N", 0.9977, 0.8356, 0.612], ["N", 0.0019, 0.3386, 0.6068], ["Ga", 0.1674, 0.6667, 0.5654], ["Ga", 0.3331, 0.9998, 0.5649], ["Ga", 0.1674, 0.1666, 0.5653], ["Ga", 0.3351, 0.5011, 0.5651], ["Ga", 0.4993, 0.8327, 0.5644], ["Ga", 0.5015, 0.3341, 0.5665], ["Ga", 0.6664, 0.6655, 0.5658], ["Ga", 0.8338, 0.0018, 0.5649], ["Ga", 0.6651, 0.1671, 0.5637], ["Ga", 0.8337, 0.5013, 0.566], ["Ga", 0.999, 0.8327, 0.5665], ["Ga", 0.0002, 0.3346, 0.5643], ["N", 0.0, 0.5, 0.5508], ["N", 0.1667, 0.8333, 0.5508], ["N", 0.0, 0.0, 0.5508], ["N", 0.1667, 0.3333, 0.5508], ["N", 0.3333, 0.6667, 0.5508], ["N", 0.3333, 0.1667, 0.5508], ["N", 0.5, 0.5, 0.5508], ["N", 0.6667, 0.8333, 0.5508], ["N", 0.5, 0.0, 0.5508], ["N", 0.6667, 0.3333, 0.5508], ["N", 0.8333, 0.6667, 0.5508], ["N", 0.8333, 0.1667, 0.5508], ["Ga", 0.0, 0.5, 0.5074], ["Ga", 0.1667, 0.8333, 0.5074], ["Ga", 0.0, 0.0, 0.5074], ["Ga", 0.1667, 0.3333, 0.5074], ["Ga", 0.3333, 0.6667, 0.5074], ["Ga", 0.3333, 0.1667, 0.5074], ["Ga", 0.5, 0.5, 0.5074], ["Ga", 0.6667, 0.8333, 0.5074], ["Ga", 0.5, 0.0, 0.5074], ["Ga", 0.6667, 0.3333, 0.5074], ["Ga", 0.8333, 0.6667, 0.5074], ["Ga", 0.8333, 0.1667, 0.5074], ["N", 0.1667, 0.6667, 0.4932], ["N", 0.3333, 1.0, 0.4932], ["N", 0.1667, 0.1667, 0.4932], ["N", 0.3333, 0.5, 0.4932], ["N", 0.5, 0.8333, 0.4932], ["N", 0.5, 0.3333, 0.4932], ["N", 0.6667, 0.6667, 0.4932], ["N", 0.8333, 1.0, 0.4932], ["N", 0.6667, 0.1667, 0.4932], ["N", 0.8333, 0.5, 0.4932], ["N", 0.0, 0.8333, 0.4932], ["N", 1.0, 0.3333, 0.4932], ["Ga", 0.1667, 0.6667, 0.4497], ["Ga", 0.3333, 1.0, 0.4497], ["Ga", 0.1667, 0.1667, 0.4497], ["Ga", 0.3333, 0.5, 0.4497], ["Ga", 0.5, 0.8333, 0.4497], ["Ga", 0.5, 0.3333, 0.4497], ["Ga", 0.6667, 0.6667, 0.4497], ["Ga", 0.8333, 1.0, 0.4497], ["Ga", 0.6667, 0.1667, 0.4497], ["Ga", 0.8333, 0.5, 0.4497], ["Ga", 0.0, 0.8333, 0.4497], ["Ga", 1.0, 0.3333, 0.4497], ["N", 0.0, 0.5, 0.4355], ["N", 0.1667, 0.8333, 0.4355], ["N", 0.0, 0.0, 0.4355], ["N", 0.1667, 0.3333, 0.4355], ["N", 0.3333, 0.6667, 0.4355], ["N", 0.3333, 0.1667, 0.4355], ["N", 0.5, 0.5, 0.4355], ["N", 0.6667, 0.8333, 0.4355], ["N", 0.5, 0.0, 0.4355], ["N", 0.6667, 0.3333, 0.4355], ["N", 0.8333, 0.6667, 0.4355], ["N", 0.8333, 0.1667, 0.4355], ["Ga", 0.0, 0.5, 0.3921], ["Ga", 0.1667, 0.8333, 0.3921], ["Ga", 0.0, 0.0, 0.3921], ["Ga", 0.1667, 0.3333, 0.3921], ["Ga", 0.3333, 0.6667, 0.3921], ["Ga", 0.3333, 0.1667, 0.3921], ["Ga", 0.5, 0.5, 0.3921], ["Ga", 0.6667, 0.8333, 0.3921], ["Ga", 0.5, 0.0, 0.3921], ["Ga", 0.6667, 0.3333, 0.3921], ["Ga", 0.8333, 0.6667, 0.3921], ["Ga", 0.8333, 0.1667, 0.3921], ["N", 0.1667, 0.6667, 0.3779], ["N", 0.3333, 1.0, 0.3779], ["N", 0.1667, 0.1667, 0.3779], ["N", 0.3333, 0.5, 0.3779], ["N", 0.5, 0.8333, 0.3779], ["N", 0.5, 0.3333, 0.3779], ["N", 0.6667, 0.6667, 0.3779], ["N", 0.8333, 1.0, 0.3779], ["N", 0.6667, 0.1667, 0.3779], ["N", 0.8333, 0.5, 0.3779], ["N", 0.0, 0.8333, 0.3779], ["N", 1.0, 0.3333, 0.3779], ["H", 0.3333, 1.0, 0.3553], ["H", 0.1667, 0.1667, 0.3553], ["H", 0.3333, 0.5, 0.3553], ["H", 0.5, 0.8333, 0.3553], ["H", 0.6667, 0.6667, 0.3553], ["H", 0.6667, 0.1667, 0.3553], ["H", 0.8333, 0.5, 0.3553], ["H", 0.0, 0.8333, 0.3553], ["H", 1.0, 0.3333, 0.3553], ["Ga", 0.0038, 0.504, 0.9989], ["Ga", 0.1633, 0.8326, 0.9995], ["Ga", 0.9978, 0.9966, 0.9997], ["Ga", 0.1671, 0.3286, 0.001], ["Ga", 0.3298, 0.6634, 0.0009], ["Ga", 0.334, 0.1625, 0.9998], ["Ga", 0.4989, 0.4958, 0.0012], ["Ga", 0.6653, 0.8295, 0.0003], ["Ga", 0.5014, 0.9963, 0.0004], ["Ga", 0.6664, 0.3306, 0.0], ["Ga", 0.834, 0.6677, 0.9995], ["Ga", 0.8342, 0.1686, 0.0001], ["N", 0.1662, 0.6675, 0.0144], ["N", 0.3342, 0.9966, 0.0136], ["N", 0.1673, 0.1613, 0.0145], ["N", 0.3328, 0.4981, 0.0144], ["N", 0.4992, 0.8294, 0.0144], ["N", 0.5003, 0.33, 0.0145], ["N", 0.6663, 0.6645, 0.0144], ["N", 0.8297, 0.9987, 0.0138], ["N", 0.6663, 0.1638, 0.0145], ["N", 0.8343, 0.4999, 0.0131], ["N", 0.9968, 0.832, 0.0148], ["N", 0.0026, 0.3362, 0.014], ["Ga", 0.1662, 0.6668, 0.0575], ["Ga", 0.3332, 0.9995, 0.0572], ["Ga", 0.1668, 0.1655, 0.0576], ["Ga", 0.3332, 0.4998, 0.0577], ["Ga", 0.5001, 0.833, 0.0577], ["Ga", 0.5001, 0.3326, 0.0576], ["Ga", 0.6672, 0.6667, 0.0576], ["Ga", 0.8329, 0.9999, 0.0573], ["Ga", 0.6667, 0.1662, 0.0576], ["Ga", 0.8338, 0.5003, 0.057], ["Ga", 0.9994, 0.8333, 0.0576], ["Ga", 0.0005, 0.3343, 0.0574], ["N", 0.0, 0.5, 0.0718], ["N", 0.1667, 0.8333, 0.0718], ["N", 0.0, 0.0, 0.0718], ["N", 0.1667, 0.3333, 0.0718], ["N", 0.3333, 0.6667, 0.0718], ["N", 0.3333, 0.1667, 0.0718], ["N", 0.5, 0.5, 0.0718], ["N", 0.6667, 0.8333, 0.0718], ["N", 0.5, 0.0, 0.0718], ["N", 0.6667, 0.3333, 0.0718], ["N", 0.8333, 0.6667, 0.0718], ["N", 0.8333, 0.1667, 0.0718], ["Ga", 0.0, 0.5, 0.1153], ["Ga", 0.1667, 0.8333, 0.1153], ["Ga", 0.0, 0.0, 0.1153], ["Ga", 0.1667, 0.3333, 0.1153], ["Ga", 0.3333, 0.6667, 0.1153], ["Ga", 0.3333, 0.1667, 0.1153], ["Ga", 0.5, 0.5, 0.1153], ["Ga", 0.6667, 0.8333, 0.1153], ["Ga", 0.5, 0.0, 0.1153], ["Ga", 0.6667, 0.3333, 0.1153], ["Ga", 0.8333, 0.6667, 0.1153], ["Ga", 0.8333, 0.1667, 0.1153], ["N", 0.1667, 0.6667, 0.1295], ["N", 0.3333, 1.0, 0.1295], ["N", 0.1667, 0.1667, 0.1295], ["N", 0.3333, 0.5, 0.1295], ["N", 0.5, 0.8333, 0.1295], ["N", 0.5, 0.3333, 0.1295], ["N", 0.6667, 0.6667, 0.1295], ["N", 0.8333, 1.0, 0.1295], ["N", 0.6667, 0.1667, 0.1295], ["N", 0.8333, 0.5, 0.1295], ["N", 0.0, 0.8333, 0.1295], ["N", 1.0, 0.3333, 0.1295], ["Ga", 0.1667, 0.6667, 0.1729], ["Ga", 0.3333, 1.0, 0.1729], ["Ga", 0.1667, 0.1667, 0.1729], ["Ga", 0.3333, 0.5, 0.1729], ["Ga", 0.5, 0.8333, 0.1729], ["Ga", 0.5, 0.3333, 0.1729], ["Ga", 0.6667, 0.6667, 0.1729], ["Ga", 0.8333, 1.0, 0.1729], ["Ga", 0.6667, 0.1667, 0.1729], ["Ga", 0.8333, 0.5, 0.1729], ["Ga", 0.0, 0.8333, 0.1729], ["Ga", 1.0, 0.3333, 0.1729], ["N", 0.0, 0.5, 0.1871], ["N", 0.1667, 0.8333, 0.1871], ["N", 0.0, 0.0, 0.1871], ["N", 0.1667, 0.3333, 0.1871], ["N", 0.3333, 0.6667, 0.1871], ["N", 0.3333, 0.1667, 0.1871], ["N", 0.5, 0.5, 0.1871], ["N", 0.6667, 0.8333, 0.1871], ["N", 0.5, 0.0, 0.1871], ["N", 0.6667, 0.3333, 0.1871], ["N", 0.8333, 0.6667, 0.1871], ["N", 0.8333, 0.1667, 0.1871], ["Ga", 0.0, 0.5, 0.2305], ["Ga", 0.1667, 0.8333, 0.2305], ["Ga", 0.0, 0.0, 0.2305], ["Ga", 0.1667, 0.3333, 0.2305], ["Ga", 0.3333, 0.6667, 0.2305], ["Ga", 0.3333, 0.1667, 0.2305], ["Ga", 0.5, 0.5, 0.2305], ["Ga", 0.6667, 0.8333, 0.2305], ["Ga", 0.5, 0.0, 0.2305], ["Ga", 0.6667, 0.3333, 0.2305], ["Ga", 0.8333, 0.6667, 0.2305], ["Ga", 0.8333, 0.1667, 0.2305], ["N", 0.1667, 0.6667, 0.2448], ["N", 0.3333, 1.0, 0.2448], ["N", 0.1667, 0.1667, 0.2448], ["N", 0.3333, 0.5, 0.2448], ["N", 0.5, 0.8333, 0.2448], ["N", 0.5, 0.3333, 0.2448], ["N", 0.6667, 0.6667, 0.2448], ["N", 0.8333, 1.0, 0.2448], ["N", 0.6667, 0.1667, 0.2448], ["N", 0.8333, 0.5, 0.2448], ["N", 0.0, 0.8333, 0.2448], ["N", 1.0, 0.3333, 0.2448], ["H", 0.3333, 1.0, 0.2674], ["H", 0.1667, 0.1667, 0.2674], ["H", 0.3333, 0.5, 0.2674], ["H", 0.5, 0.8333, 0.2674], ["H", 0.6667, 0.6667, 0.2674], ["H", 0.6667, 0.1667, 0.2674], ["H", 0.8333, 0.5, 0.2674], ["H", 0.0, 0.8333, 0.2674], ["H", 1.0, 0.3333, 0.2674], ["Al", 0.0173, 0.0062, 0.7458], ["Zr", 0.6921, 0.6721, 0.8115], ["O", 0.5862, 0.6627, 0.7683], ["O", 0.1984, 0.0791, 0.7453], ["O", 0.3769, 0.8442, 0.7051], ["O", 0.3621, 0.1728, 0.9587], ["O", 0.6771, 0.3069, 0.9597], ["O", 0.0641, 0.6287, 0.7753], ["O", 0.1771, 0.3101, 0.9607], ["O", 0.9924, 0.0481, 0.7822], ["O", 0.4639, 0.7771, 0.907], ["Zr", 0.3432, 0.3234, 0.9329], ["O", 0.2804, 0.5266, 0.7834], ["Zr", 0.7436, 0.1584, 0.8665], ["O", 0.6654, 0.8598, 0.661], ["O", 0.5088, 0.4926, 0.9602], ["Zr", 0.4686, 0.6116, 0.8827], ["O", 0.8016, 0.271, 0.6511], ["O", 0.482, 0.501, 0.6688], ["O", 0.6265, 0.7883, 0.9585], ["O", 0.8327, 0.5145, 0.9093], ["O", 0.8155, 0.6742, 0.958], ["Al", 0.3607, 0.3531, 0.8331], ["O", 0.6323, 0.8419, 0.7131], ["O", 0.565, 0.9662, 0.8571], ["Zr", 0.0656, 0.77, 0.8114], ["O", 0.6914, 0.1977, 0.9081], ["Al", 0.077, 0.0705, 0.8187], ["Zr", 0.6169, 0.3193, 0.7461], ["O", 0.1277, 0.8307, 0.9605], ["Zr", 0.3156, 0.9381, 0.7477], ["Zr", 0.1798, 0.6702, 0.6943], ["Zr", 0.6611, 0.4571, 0.8807], ["O", 0.9885, 0.2812, 0.7532], ["O", 0.2389, 0.2778, 0.7006], ["Zr", 0.8359, 0.4104, 0.8216], ["O", 0.4165, 0.3639, 0.758], ["O", 0.1634, 0.711, 0.9082], ["Al", 0.3206, 0.1937, 0.7714], ["Zr", 0.8464, 0.3602, 0.9331], ["O", 0.5034, 0.9795, 0.6608], ["O", 0.8631, 0.2031, 0.9595], ["O", 0.6737, 0.8791, 0.8027], ["O", 0.226, 0.3896, 0.8422], ["O", 0.0127, 0.5254, 0.9568], ["O", 0.7613, 0.5267, 0.7195], ["Al", 0.6522, 0.6466, 0.9449], ["O", 0.9402, 0.3305, 0.8585], ["O", 0.3604, 0.7477, 0.829], ["O", 0.3414, 0.1315, 0.6628], ["O", 0.3909, 0.9964, 0.9021], ["Zr", 0.6012, 0.8551, 0.7587], ["O", 0.1956, 0.8668, 0.853], ["Al", 0.855, 0.1761, 0.7276], ["O", 0.9808, 0.0346, 0.6645], ["Zr", 0.8895, 0.1678, 0.7929], ["Zr", 0.1893, 0.5444, 0.8288], ["O", 0.2439, 0.5332, 0.7152], ["O", 0.0242, 0.5427, 0.6639], ["O", 0.9632, 0.1329, 0.8315], ["Zr", 0.9334, 0.6611, 0.7448], ["O", 0.7864, 0.6914, 0.6698], ["O", 0.1511, 0.1128, 0.8575], ["O", 0.8816, 0.1072, 0.8933], ["Zr", 0.9927, 0.1551, 0.9355], ["O", 0.5108, 0.979, 0.9587], ["O", 0.2044, 0.8342, 0.6638], ["O", 0.0307, 0.5907, 0.834], ["O", 0.4924, 0.4875, 0.8105], ["O", 0.5901, 0.7187, 0.8468], ["O", 0.6934, 0.3189, 0.8573], ["O", 0.7001, 0.4183, 0.6634], ["O", 0.9755, 0.0051, 0.9599], ["O", 0.463, 0.4272, 0.8659], ["O", 0.9109, 0.832, 0.73], ["O", 0.0009, 0.5244, 0.7219], ["Al", 0.5112, 0.8365, 0.6818], ["O", 0.1343, 0.786, 0.7257], ["Al", 0.0908, 0.9363, 0.8666], ["O", 0.0323, 0.3683, 0.9148], ["O", 0.8749, 0.7081, 0.7868], ["Al", 0.4284, 0.5069, 0.7757], ["Al", 0.3068, 0.4651, 0.6845], ["O", 0.3303, 0.6772, 0.9597], ["Zr", 0.5032, 0.1392, 0.9311], ["O", 0.9457, 0.0691, 0.7176], ["Al", 0.4897, 0.8177, 0.9448], ["Zr", 0.1961, 0.5592, 0.9236], ["Zr", 0.0617, 0.24, 0.8703], ["Al", 0.3599, 0.9805, 0.6785], ["O", 0.6333, 0.6208, 0.9061], ["O", 0.5047, 0.3087, 0.911], ["O", 0.2048, 0.9112, 0.786], ["Zr", 0.3331, 0.8319, 0.8757], ["O", 0.3572, 0.6642, 0.6655], ["O", 0.7538, 0.0585, 0.7567], ["O", 0.9404, 0.2629, 0.6945], ["O", 0.9911, 0.8885, 0.8317], ["O", 0.7351, 0.2527, 0.7239], ["O", 0.0103, 0.3907, 0.8013], ["Zr", 0.8173, 0.8708, 0.6908], ["Al", 0.0606, 0.2033, 0.686], ["Zr", 0.11, 0.4859, 0.7568], ["O", 0.7518, 0.4143, 0.7805], ["O", 0.5215, 0.3474, 0.7082], ["Zr", 0.0004, 0.727, 0.9289], ["O", 0.1619, 0.3573, 0.6601], ["O", 0.2629, 0.6014, 0.8744], ["Zr", 0.8498, 0.3882, 0.6875], ["O", 0.751, 0.1913, 0.8175], ["O", 0.4561, 0.1506, 0.7665], ["O", 0.1649, 0.2135, 0.9084], ["O", 0.3388, 0.4926, 0.9162], ["O", 0.4334, 0.8615, 0.7644], ["Al", 0.5479, 0.8425, 0.8307], ["O", 0.0082, 0.8581, 0.8993], ["Al", 0.354, 0.2112, 0.6988], ["O", 0.748, 0.5658, 0.8403], ["O", 0.264, 0.2052, 0.8077], ["O", 0.3795, 0.072, 0.7117], ["Al", 0.6387, 0.5017, 0.687]]}, "definitions": "The barrier for holes is the channel's valence edge less the insulator's, and that for electrons is the insulator's conduction edge less the channel's. By our own rule, the glass's valence edge passes over one filled level for every 20 anions, which in oxides usually puts it 0.2 to 0.7 eV under the highest, and with nitrogen can put it further. Its conduction edge passes over up to as many empty levels that are spread over fewer than ten atoms.", "run_times": ["r²SCAN and HSE06 on the channel's crystal (4 atoms): 11 s on 16 vCPUs (Intel Xeon).", "melt, quench and vibrations of the glass with PET-MAD, 6 runs (112 atoms): 2,454 to 3,212 s each on 4 vCPUs (AMD EPYC).", "r²SCAN relaxation of the glass in the DFT code, 6 runs (112 atoms): 98 to 473 s each on 16 vCPUs (AMD EPYC, Intel Xeon).", "levels of the glass in the DFT code, once with HSE06 and twice with dielectric-dependent PBE0, 6 runs (112 atoms): 279 to 484 s each on 16 vCPUs (AMD EPYC, Intel Xeon).", "melt and quench of the insulator on the channel with PET-MAD, 10 runs (289 atoms): 643 to 2,499 s each on 16 vCPUs (AMD EPYC, Intel Xeon).", "r²SCAN relaxation of the stack in the DFT code, 10 runs (379 atoms): 356 to 819 s each on 16 vCPUs (AMD EPYC, Intel Xeon)."]}